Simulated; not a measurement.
{"formula": "La14MgIn", "space_group": "P4/mmm", "property": "surface energy and work function", "of": {"face": "(0 0 1)", "terminations": ["4 La, with La2MgIn at 2.54 Å beneath it as cut", "4 La, with 4 La at 2.66 Å and La2MgIn at 5.19 Å beneath it as cut"]}, "method": {"name": "r²SCAN on a slab", "program": "dft", "known_error": "In our r²SCAN tests on four faces of Fe and Ni, work functions were 0.25 to 1.0 eV too low, and Fe's mean surface energy matched measurement; other magnets' are untested."}, "notes": ["The slab was started in the crystal's magnetic order, and no other was tried at the face.", "The surface stress is rough: in our test on one face of a metal, it went from 0.8 to 1.9 N/m with the mesh and the thickness.", "The moments are sizes, for each element's outermost atoms, however deep those lie. Each is within a sphere whose radius is about 0.4 of its atom's shortest bond, so a change in that bond at the face changes the value by that alone.", "The cut breaks 29.2 La–La (3.72 to 3.74 Å) bonds per nm², for the two new faces together.", "The slab's two sides differ, so its energy and stress are their means, and any pair of numbers is in the order of the terminations.", "The slab is bare and stoichiometric. A learned potential (PET-OMat) chose its cut and starting positions, from which r²SCAN relaxed it, with its middle held. A reconstruction may have been missed, and no other thickness was tried."], "caution": "Some of these results are doubtful; see the notes after them.", "values": {"mean_surface_energy_J_per_m2": 0.77, "work_function_eV": [2.89, 2.82], "mean_tensile_surface_stress_averaged_over_directions_N_per_m": 0.7, "outer_atoms_move_out_from_slab_middle_A": [{"La": -0.09}, {"La": {"least": -0.2, "greatest": -0.07}}], "moment_within_spheres_of_topmost_atoms_μB": [{"La": 0.34}, {"La": 0.34}], "their_moment_within_spheres_in_the_crystal_μB": [{"La": 0.2}, {"La": 0.0}]}, "structure": {"cell": {"a": 7.4, "c": 10.388}, "sites": [["La", "1a", 0, 0, 0], ["La", "1c", 0.5, 0.5, 0], ["La", "2e", 0, 0.5, 0.5], ["La", "2f", 0, 0.5, 0], ["La", "8r", 0.2515, 0.2515, 0.256], ["Mg", "1b", 0, 0, 0.5], ["In", "1d", 0.5, 0.5, 0.5]], "relaxed_in": "r²SCAN", "starting_structure": "a calculated one from the Alexandria database", "slab": {"atoms": 32, "thickness_A": 20.8, "surface_cell": {"a": 7.4, "b": 7.4, "gamma": 90.0}}}, "ground_state": {"method": "r²SCAN", "program": "dft", "energy_above_hull_meV_per_atom": 21, "magnetic_order": "antiferromagnetic"}, "notes_on_the_results": {"notes": ["Those differ slightly, which adds to the error of any difference between the runs, and can by itself fail a check.", "Another cut of this face gives 0.71 J/m², as the mean of its two sides.", "The remaining notes are on the crystal's structure and ground state.", "Only some starts reach its moments, and DFT often gives such a metal moments that the real one lacks, so this one's may not be real."]}, "run_times": {"this_property": ["The learned potential PET-OMat, first guess at the structure, which DFT may not use (32 atoms): 13 s on 4 vCPUs (AMD EPYC).", "The learned potential PET-OMat, screening and relaxations of candidate slabs, 3 runs (at most 96 atoms): from 41 s (1 face) to 3.0 min (8 faces) on 16 vCPUs (AMD EPYC), summing to 4.7 min.", "r²SCAN relaxation in a fixed cell, with its SCF unconverged (64 atoms, 10 k-points, spin-polarised, cell with vacuum): 3.0 h on 16 vCPUs (Intel Xeon).", "r²SCAN relaxation in a fixed cell (64 atoms, 10 k-points, spin-polarised, cell with vacuum, 4 steps): 7.0 h on 32 vCPUs (Intel Xeon).", "r²SCAN single point (64 atoms, 24 k-points, spin-polarised, cell with vacuum): 19 min on 32 vCPUs (Intel Xeon).", "r²SCAN single point, 7 runs (spin-polarised): from 3.0 min (32 atoms, 256 k-points) to 17 min (64 atoms, 24 k-points, cell with vacuum) on 16 vCPUs, summing to 58 min.", "r²SCAN relaxation in a fixed cell, 4 runs (spin-polarised, cell with vacuum): from 1.8 min (32 atoms, 25 k-points, 4 steps) to 18 min (64 atoms, 10 k-points, 13 steps) on 16 vCPUs (AMD EPYC), summing to 36 min.", "Together these used 311 vCPU-hours.", "These runs were for 5 cuts of its faces together."]}}